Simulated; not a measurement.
{"formula": "PdScF6", "space_group": "P-1", "property": "electric field gradients and quadrupole couplings", "method": {"name": "r²SCAN", "program": "dft", "known_error": "In our tests on 74 crystals, none a known magnet or with a U, 83 quadrupole couplings lay typically 10% from the measured ones, but small ones can be far off, and in four salts with nearly degenerate d orbitals Fe's Mössbauer splittings were mostly 1.6 to 3 times too large."}, "notes": ["The gradients are for atoms at rest. Vzz is the tensor's principal value of largest size. A coupling is the size of eQVzz/h, for the isotope's tabulated quadrupole moment Q (Stone, IAEA, INDC(NDS)-0833, 2021). A site's number counts its element's sites in the structure's order.", "The gradients are those of the magnetic state, whose order, uneven filling of the orbitals or slight distortion can give a site a gradient or an asymmetry that the structure's symmetry forbids. Where it makes a site's atoms differ, the largest is given. An NQR line leaves out the hyperfine field of that order, which would split it.", "The remaining notes are on the crystal's structure and ground state.", "r²SCAN can choose the wrong magnetic order, or give one to a crystal that really has none."], "caution": "The crystal's structure or ground state is in some doubt; see the notes after the results.", "structure": {"cell": {"a": 5.105, "b": 5.103, "c": 5.514, "alpha": 62.95, "beta": 89.72, "gamma": 61.48}, "sites": [["Pd", "1a", 0, 0, 0], ["Sc", "1f", 0.5, 0, 0.5], ["F", "2i", 0.1141, 0.1318, 0.2458], ["F", "2i", 0.2401, 0.1431, 0.7519], ["F", "2i", 0.3994, 0.4807, 0.2605]], "relaxed_in": "r²SCAN", "starting_structure": "a calculated one from the Alexandria database"}, "values": {"sites": {"Pd": {"Vzz_1e21_V_per_m2": null}, "Sc": {"Vzz_1e21_V_per_m2": -4.4, "asymmetry": 0.11, "Vzz_axis": "towards a neighbouring F", "isotope": "45Sc", "quadrupole_coupling_size_MHz": 23.4, "highest_NQR_line_MHz": 5.01}, "F1": {"Vzz_1e21_V_per_m2": 17.4, "asymmetry": 0.16}, "F2": {"Vzz_1e21_V_per_m2": 17.3, "asymmetry": 0.13}, "F3": {"Vzz_1e21_V_per_m2": 9.8, "asymmetry": 0.18}}}, "ground_state": {"method": "r²SCAN", "program": "dft", "energy_above_hull_meV_per_atom": 61, "magnetic_order": "antiferromagnetic"}, "notes_on_the_results": {"notes": ["In 10²¹ V/m², Vzz comes out as −19.0 (asymmetry 0.02) at Pd. That isn't given as a value, since it's what is left of large parts that cancel, on which our codes have disagreed.", "The remaining notes are on the crystal's structure and ground state.", "Without a U, the gap in r²SCAN of a compound with moments on an open d shell can be several times too narrow."]}, "run_times": {"this_property": ["r²SCAN single point with electric field gradients (16 atoms, 196 k-points, spin-polarised): 19 s on 16 vCPUs (AMD EPYC)."]}}